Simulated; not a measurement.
{"formula": "MgCO3", "space_group": "Pnma", "property": "band gap under pressure", "method": {"name": "r²SCAN, from cells of slightly less and more volume with the shape and atoms relaxed, at 0 K", "program": "dft", "known_error": "In our tests of r²SCAN on nine mostly stiff crystals without moments, the gap's dE/d ln V was on average 1.0 eV from the measured one and its dE/dP 7 meV per GPa, though a soft crystal's error per GPa can be many times that."}, "notes": ["The remaining notes are on the crystal's structure and ground state.", "The gap in r²SCAN is typically 20 to 30% too narrow, by our tests."], "caution": "Some of these results are doubtful; see the notes after them.", "structure": {"cell": {"a": 5.844, "b": 7.561, "c": 4.339}, "sites": [["Mg", "4a", 0, 0, 0], ["C", "4c", 0.1344, 0.25, 0.4964], ["O", "4c", 0.0481, 0.25, 0.2262], ["O", "8d", 0.1829, 0.1031, 0.6317]], "relaxed_in": "r²SCAN", "starting_structure": "a calculated one from the Alexandria database"}, "values": {"gap_slope_with_pressure_meV_per_GPa": -1.5, "gap_slope_with_log_volume_eV": 0.17, "least_direct_gap_slope_with_log_volume_eV": 0.1, "hydrostatic_bulk_modulus_GPa": 110}, "measured": ["Measured on MgCO3 (calcite type, R-3c): bulk modulus 113.8 GPa (298 K, adiabatic, Hill average of single-crystal stiffnesses, ultrasonic pulse).", "Measured on MgCO3 (R-3c): bulk modulus 117 GPa.", "Measured on MgCO3 (magnesite, R-3c): bulk modulus 114 GPa."], "ground_state": {"method": "r²SCAN", "program": "dft", "energy_above_hull_meV_per_atom": 41, "band_gap_eV": 5.4, "magnetic_order": "none"}, "notes_on_the_results": {"notes": ["With 2% less and more volume (steps of 0.02 in ln V), and the shape and atoms relaxed, the pressure changes by +2.30 and −2.10 GPa, which is a bulk modulus of 110 GPa. Each 1% of volume changes a by 0.48%, b by 0.29% and c by 0.23%.", "The r²SCAN gap changes by −4 meV when squeezed and by +3 meV when stretched, so dE/d ln V is 0.17 eV and dE/dP is −1.5 meV per GPa.", "The least direct gap changes by −3 meV when squeezed and by +1 meV when stretched, so its dE/d ln V is 0.10 eV and its dE/dP is −0.9 meV per GPa. The two sides differ, so that slope is rough.", "A slope of under 1 eV in the volume is within the method's error, so even its sign is unsure.", "The remaining notes are on the crystal's structure and ground state.", "The crystal lies 41 meV per atom above another structure of this formula, a measured one (COD 9000971) in space group R-3c."]}, "run_times": {"this_property": ["r²SCAN relaxation in a fixed cell, 6 runs (20 atoms, 200 k-points): from 5 s (2 steps) to 20 s (6 steps) on 16 vCPUs, summing to 66 s.", "r²SCAN single point with band energies, 2 runs (20 atoms, 48 k-points, bands at 46 k-points): 15 s each on 4 vCPUs (Intel Xeon).", "r²SCAN single point with band energies (20 atoms, 54 k-points, bands at 56 k-points): 8 s on 16 vCPUs (AMD EPYC).", "Together these used 22 vCPU-minutes."]}}